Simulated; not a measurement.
{"formula": "HoCo2B2", "space_group": "I4/mmm", "property": "electric field gradients and quadrupole couplings", "method": {"name": "r²SCAN", "program": "our DFT code", "known_error": "In our tests on 74 crystals, 83 quadrupole couplings of various elements lay typically 10% from the measured ones, and within 25% four times in five, though small ones can be far off."}, "notes": ["The gradients are for atoms at rest. Vzz is the tensor's principal value of largest size. A coupling is the size of eQVzz/h, for the isotope's tabulated quadrupole moment Q (Stone, IAEA, INDC(NDS)-0833, 2021).", "In our tests on five metals of lanthanides with 4f in the core, each relaxed in both codes, our DFT code's and VASP's gradients at atoms other than the lanthanide and Pt differed by up to a quarter, and small ones and their asymmetries by more.", "Any hyperfine field from the 4f moments of Ho is left out.", "The remaining notes are on the crystal's structure and ground state.", "Ho is calculated as trivalent, with its 4f electrons held in the core, so their moment and levels are left out. Its PAW file is pslibrary's, regenerated with an added f projector that was set by agreement with VASP."], "caution": "Some of these results are doubtful; see the notes after them.", "structure": {"cell": {"a": 3.523, "c": 9.269}, "sites": [["Ho", "2a", 0, 0, 0], ["Co", "4d", 0, 0.5, 0.25], ["B", "4e", 0, 0, 0.3482]], "relaxed_in": "r²SCAN", "starting_structure": "a calculated one from the Materials Project"}, "values": {"sites": {"Ho": {"Vzz_1e21_V_per_m2": null}, "Co": {"Vzz_1e21_V_per_m2": 1.3, "asymmetry": 0.0, "isotope": "59Co", "quadrupole_coupling_size_MHz": 13.2, "highest_NQR_line_MHz": 2.82}, "B": {"Vzz_1e21_V_per_m2": 1.0, "asymmetry": 0.0, "Vzz_axis": "along c", "isotope": "11B", "quadrupole_coupling_size_MHz": 0.979, "highest_NQR_line_MHz": 0.489}}}, "ground_state": {"method": "r²SCAN", "program": "our DFT code", "energy_above_hull_meV_per_atom": 0, "magnetic_order_without_4f_moments": "none"}, "notes_on_the_results": {"notes": ["In 10²¹ V/m², Vzz comes out as −20.4 (asymmetry 0.00) at Ho. That isn't given as a value, since the 4f electrons are frozen as a round shell, which leaves out their own gradient.", "By Löwdin's projections, B's p orbital along the axis of Vzz holds 0.82 electrons, and the two across it 0.93 each on average. These counts move charge from anions to cations, so they compare only between sites with like neighbours, and to about 0.03 electron. In our tests an imbalance of under 0.2 electron followed the gradient poorly.", "At Co, a coarser mesh of k-points may change the gradient by up to a quarter, or by 0.04 × 10²¹ V/m² where it is small.", "The remaining notes are on the crystal's structure and ground state.", "Learned potentials relaxed some other structures of this formula and put them higher, and DFT didn't calculate them, so one may still be lower."]}, "run_times": {"this_property": ["Our DFT code, r²SCAN single point with electric field gradients, 2 runs (5 atoms): 17 s (3,200 k-points) and 27 s (6,912 k-points) on 4 vCPUs (AMD EPYC).", "Our DFT code, r²SCAN single point (5 atoms, 1,600 k-points): 11 s on 4 vCPUs (AMD EPYC).", "Together these used 3.7 vCPU-minutes."]}}